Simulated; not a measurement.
{"formula": "C2H4K2N2O5", "space_group": "P2_1/c", "property": "doping limits", "method": {"name": "r²SCAN+rVV10 supercells of the charged native defects, at one k-point, corrected for their size, and set against HSE06's band edges", "program": "VASP 6.6.1, with our DFT code for the band edges and the permittivity, and pydefect 0.10.1 for the correction", "known_error": "Where two crystals' limits differed by 0.75 eV or more, the one with the lower value had reached the higher measured carrier density in 26 of 26 p-type pairs, mostly against three oxides, and 36 of 47 n-type ones, and in wide gaps the limits can be too hopeful by 0.7 eV or more."}, "notes": ["A limit is the Fermi level at which the first of these native defects costs nothing, and says nothing of whether a dopant dissolves or is shallow.", "The remaining notes are on the crystal's structure and ground state.", "The gap in r²SCAN+rVV10 is typically 20 to 30% too narrow, by our tests."], "structure": {"cell": {"a": 7.73, "b": 13.367, "c": 7.045, "beta": 109.96}, "sites": [["K", "4e", 0.1192, 0.0286, 0.3225], ["K", "4e", 0.1868, 0.7376, 0.22], ["C", "4e", 0.1841, 0.1896, 0.7397], ["C", "4e", 0.3493, 0.1236, 0.8556], ["O", "4e", 0.0381, 0.1482, 0.6319], ["O", "4e", 0.1916, 0.595, 0.5137], ["O", "4e", 0.2086, 0.2176, 0.2639], ["O", "4e", 0.2665, 0.5366, 0.2054], ["O", "4e", 0.4444, 0.6596, 0.0305], ["N", "4e", 0.2594, 0.5067, 0.5222], ["N", "4e", 0.2959, 0.0199, 0.8635], ["H", "4e", 0.4089, 0.1508, 1.0101], ["H", "4e", 0.4176, 0.6055, 0.1094], ["H", "4e", 0.4524, 0.1261, 0.7814], ["H", "4e", 0.4279, 0.1806, 0.3941]], "relaxed_in": "r²SCAN+rVV10", "starting_structure": "a measured one from the Crystallography Open Database"}, "values": {"host_band_gap_eV": 4.5, "p_type_limit_above_valence_band_eV": null, "n_type_limit_below_conduction_band_eV": null, "growth_for_these_limits": "the only one that competing phases leave", "are_only_lower_bounds": true}, "ground_state": {"method": "r²SCAN+rVV10", "program": "our DFT code", "energy_above_hull_meV_per_atom": 331, "magnetic_order": "none"}, "notes_on_the_results": {"notes": ["The limits are from vacancies of K, C, O, N and H; the vacancies of whole C₂N₂H₂O₄ and H₂O groups; interstitial K, C, O, N and H; the antisites K on C, K on O, K on N, K on H, C on K, C on O, C on N, C on H, O on K, O on C, O on N, O on H, N on K, N on C, N on O, N on H, H on K, H on C, H on O and H on N. Of the sites of O and H, only three each were calculated. Net charges are in brackets, with any spin. The elements' usual charges are no guide here, so each is taken with its electrons paired at growing charges of both signs, up to one that is too great for it, and beyond 4 only as far as its ions' full charges lead. One that involves only K keeps its usual charge, though. Unpaired electrons are tried where one of those states has a level for them. A listed state needn't be the defect's stable one anywhere in the gap, and at a high charge may include carriers that the host traps beside it. A defect that rebuilds its bonds in a way that wasn't calculated may cost less, which would make a limit too hopeful. No group was calculated as an interstitial. The supercell has 120 atoms, and its images lie 8.5 Å apart. There, at one mean-value k-point, away from Γ, VASP relaxed 536 defect structures with PBEsol, and then, with r²SCAN+rVV10, each defect's best at each charge that it held. A relaxation stops, often at its first step in the second functional, once it is predicted to gain under 4 meV more in the first or 8 meV in the second, and that gain is counted. One that runs out of steps may have up to 50 meV left. The size correction (after Kumagai and Oba) uses a static permittivity of 4.5 to 5.5 by axis.", "Aligned by the mean electrostatic potential, HSE06's valence-band top lies 0.56 eV below r²SCAN+rVV10's, and its conduction-band bottom 0.50 eV above r²SCAN+rVV10's, whose gap is 3.44 eV with the supercell's settings. HSE06 can make a gap this wide too narrow, and both limits too hopeful. In our tests the limits were up to 0.7 eV too hopeful in main-group oxides and nitrides, and the gaps fell shortest in salts, while those of titanates and a tantalate were about right. The chemical potentials are bounded by the crystal's competing phases, calculated in our DFT code with r²SCAN+rVV10 at 0 K, and by H₂, N₂ and O₂ at 1000 K and 1 bar, with free energies from CODATA and the NIST-JANAF tables. Any lower form of its own formula is ignored. These energies put the crystal 329 meV per atom above its competing phases of other formulas, so it is taken as level with them, which narrows the chemical potentials' range or fixes them. No growth is in equilibrium with so unstable a crystal. Its own atoms' chemical potentials are on average 0.33 eV higher than those that are used, and one element's may be many times that, which could shift a limit either way.", "p-type limit: not settled, since a calculation gave no energy for K on C (3+), C on K (3+) and N on K (2+), which might pin first. The structures that did settle put it at 2.98 eV or more, counted from the valence-band top into the gap. With the Fermi level at that value, the C₂N₂H₂O₄ vacancy (+, spin 1/2) costs nothing. This is with chemical potentials, counted from the elements at 0 K, of −2.28 eV for K, −0.25 eV for C, −2.31 eV for O, 0.00 eV for N and −0.53 eV for H, in equilibrium with solid K₂CO₃ from the Materials Project, solid KHCO₃ from the Materials Project, solid NH₄CH₂O₂N from the Materials Project and solid K₂C₃O₃N₃H. By these energies the crystal can't form from H₂, N₂ and O₂ at 1000 K and 1 bar (−0.71 eV for H, −1.03 eV for N and −1.10 eV for O).", "In that growth, with the Fermi level at the valence-band top, the formation energies, in the order in which the donors would pin it, are −2.98 eV for the C₂N₂H₂O₄ vacancy (+, spin 1/2), −5.72 eV for the C₂N₂H₂O₄ vacancy (2+), −2.41 eV for H on O (+), −1.82 eV for K on O (+), −1.46 eV for the N vacancy (+), −1.43 eV for N on O (+), −1.15 eV for N on C (+), −0.94 eV for interstitial H (+), −0.93 eV for the O vacancy (+, spin 1/2), −1.47 eV for K on N (2+), −0.72 eV for K on N (+, spin 1/2), −0.60 eV for C on N (+), −0.50 eV for K on C (+), 0.06 eV for interstitial K (+), 0.24 eV for H on C (+), 0.35 eV for interstitial C (+, spin 1/2), 0.72 eV for interstitial C (2+), 0.43 eV for O on H (+), 1.75 eV for the C vacancy (2+), 2.31 eV for N on H (2+), 1.20 eV for C on O (+, spin 1/2), 1.20 eV for interstitial N (+), 1.23 eV for the H vacancy (+), 1.26 eV for the C vacancy (+, spin 1/2), 2.69 eV for C on O (2+), 1.50 eV for C on H (+), 1.68 eV for N on H (+, spin 1/2), 1.75 eV for K on H (+, spin 1/2), 2.23 eV for O on N (+), 3.55 eV for interstitial O (+, spin 1/2), 5.26 eV for C on K (+) and 7.18 eV for O on K (+). Where a defect costs more at a greater charge, by these energies it never takes that charge with the Fermi level in the gap. For a lower form of C on H (+) and H on N (2+) there is only a rough estimate from PBEsol, by which each would pin the Fermi level later. Around the C₂N₂H₂O₄ vacancy (+, spin 1/2), one H atom nearby moves 1.2 Å.", "n-type limit: not settled, since a calculation gave no energy for K on C (3−), K on N (2−), O on K (3−), N on K (2−) and N on K (4−), which might pin first. The structures that did settle put it at 2.61 eV or more, counted from the conduction-band bottom into the gap. With the Fermi level at that value, C on N (−) costs nothing. This is in the same growth.", "In that growth, with the Fermi level at the conduction-band bottom, the formation energies, in the order in which the acceptors would pin it, are −2.61 eV for C on N (−), −1.49 eV for H on N (−, spin 1/2), −1.34 eV for the K vacancy (−), −0.91 eV for O on H (−), −0.80 eV for the H vacancy (−), −0.78 eV for H on C (−), −0.70 eV for N on O (−), −0.54 eV for the N vacancy (−), −1.03 eV for the C vacancy (2−), −0.51 eV for C on K (−), −0.71 eV for H on N (2−), −0.31 eV for H on O (−), −0.27 eV for N on C (−), −0.18 eV for interstitial O (2−), 0.00 eV for interstitial H (−), 0.27 eV for interstitial N (−), 0.66 eV for H on K (2−), 2.31 eV for interstitial C (2−), 1.31 eV for C on O (−, spin 1/2), 1.33 eV for H on K (−, spin 1/2), 1.34 eV for interstitial O (−, spin 1/2), 1.52 eV for O on N (−), 2.29 eV for K on O (−), 2.89 eV for O on K (−) and 3.58 eV for interstitial C (−, spin 1/2). Where a defect costs more at a greater charge, by these energies it never takes that charge with the Fermi level in the gap. For a lower form of interstitial C (2−), K on C (−), K on H (−), C on O (2−), C on H (−), O on C (2−), O on N (3−) and H on C (3−) there is only a rough estimate from PBEsol, by which each would pin the Fermi level later. C on N (−) has 1 O at 1.31 Å, 1 N at 1.31 Å and 1 C at 1.51 Å, where N had 1 N at 1.29 Å, 1 O at 1.30 Å and 1 C at 1.45 Å.", "The C vacancy (4+), the C vacancy (3+), the O vacancy (2+), the N vacancy (3+), the N vacancy (2+), the H vacancy (3+), the H vacancy (2+), the C₂N₂H₂O₄ vacancy (4+), the C₂N₂H₂O₄ vacancy (3+), the H₂O vacancy (2+), the H₂O vacancy (+), interstitial C (4+), interstitial C (3+), interstitial O (2+), interstitial N (3+), interstitial N (2+), interstitial H (3+), interstitial H (2+), K on O (3+), K on O (2+), K on N (4+), K on N (3+), K on H (2+), C on K (2+), C on O (4+), C on O (3+), C on N (3+), C on N (2+), C on H (3+), C on H (2+), O on K (3+), O on C (2+), O on C (+), O on N (3+), O on N (2+), O on H (3+), O on H (2+), N on K (4+), N on K (3+), N on C (3+), N on C (2+), N on O (3+), N on O (2+), N on H (4+), N on H (3+), H on K (2+), H on K (+), H on C (3+), H on C (2+), H on O (3+), H on O (2+) and H on N (4+) are left out, since each doesn't hold that charge here, and takes electrons from the valence band or from distant atoms. The C vacancy (4−), the C vacancy (3−), the O vacancy (2−), the O vacancy (−), the N vacancy (3−), the N vacancy (2−), the H vacancy (3−), the H vacancy (2−), the C₂N₂H₂O₄ vacancy (2−), the C₂N₂H₂O₄ vacancy (−), the H₂O vacancy (2−), the H₂O vacancy (−), interstitial C (4−), interstitial O (4−), interstitial O (3−), interstitial N (3−), interstitial N (2−), interstitial H (3−), interstitial H (2−), K on O (3−), K on O (2−), K on N (4−), K on N (3−), K on H (2−), C on K (3−), C on K (2−), C on O (4−), C on O (3−), C on N (3−), C on N (2−), C on H (3−), O on C (4−), O on N (5−), O on H (3−), O on H (2−), N on C (3−), N on C (2−), N on O (3−), N on O (2−), N on H (2−), N on H (−), H on K (4−), H on K (3−), H on O (3−), H on O (2−), H on N (4−) and H on N (3−) are left out, since each doesn't hold that charge here, and gives electrons to the conduction band or to distant atoms. O on K (2+), H on N (3+), the C vacancy (−), interstitial C (3−), C on H (2−), O on K (2−), O on C (3−) and O on N (4−) are left out, since each gave no energy, so a limit may in truth lie deeper in the gap. Whether a defect holds a charge was tested only in PBEsol or r²SCAN, so a state that is left out might be held with the Fermi level between r²SCAN's band edge and HSE06's. One of the runs for each of the H vacancy (+), interstitial C (2+), interstitial C (4+), interstitial O (2+), interstitial N (+), interstitial N (3+), interstitial H (+), interstitial H (3+), K on O (3+), K on N (2+), K on N (4+), K on H (2+), C on K (+), C on O (2+), C on O (4+), C on N (+), C on H (3+), O on K (+), O on K (3+), O on C (2+), O on H (+), O on H (3+), N on K (4+), N on C (3+), N on O (+), N on O (3+), N on H (2+), N on H (4+), H on K (2+), H on C (+), H on C (3+), H on N (2+), H on N (4+), the C vacancy (4−), the O vacancy (2−), interstitial C (2−), interstitial C (4−), interstitial O (4−), interstitial N (3−), K on C (−), K on O (−), K on H (2−), C on K (3−), C on O (2−), C on O (4−), C on H (−), C on H (3−), O on K (−), O on C (2−), O on C (4−), O on N (−), O on N (3−), O on N (5−), O on H (3−), N on C (−), N on H (2−), H on K (2−), H on K (4−), H on C (3−), H on O (−), H on N (2−) and H on N (4−) gave no usable energy, so a cheaper form may have been missed. A hole or an electron in a wide orbital that is made of a band's own states is taken to move with that band's edge from r²SCAN to HSE06. The formation energies above include that change, which is 0.56 eV for the O vacancy (+, spin 1/2), 0.56 eV for K on H (+, spin 1/2), 1.12 eV for C on O (2+), 1.12 eV for O on K (+) and 0.99 eV for K on O (−)."]}, "run_times": {"this_property": ["Our DFT code, r²SCAN single point, 2 runs (60 atoms): 10 s (20 k-points) and 21 s (60 k-points) on 16 vCPUs (AMD EPYC).", "Our DFT code, r²SCAN single point with band energies, 3 runs (60 atoms): from 14 s (32 k-points, bands at 4 k-points) to 28 s (20 k-points, bands at 81 k-points) on 16 vCPUs (AMD EPYC), summing to 67 s.", "Our DFT code, HSE06 single point with band energies (60 atoms, 10 k-points, bands at 2 k-points): 2.9 min on 32 vCPUs (AMD EPYC).", "Our DFT code, r²SCAN DFPT Γ-point phonons, permittivity and Born charges with their ground state (60 atoms, 20 k-points, further k-points of its own for the field's response): 3.7 min on 16 vCPUs (AMD EPYC).", "pydefect, finite-size charge corrections, 440 runs: 1 to 4 s each on 4 vCPUs, summing to 16 min.", "Our DFT code, r²SCAN DFPT permittivity and Born charges with their ground state (60 atoms, 20 k-points, further k-points of its own for the field's response): 31 s on 16 vCPUs (AMD EPYC).", "Our DFT code, RPA@r²SCAN dielectric matrix at one q-point with its ground state (60 atoms, 2 k-points, 2,854 empty bands, 100 eV screening cutoff): 3.1 min on 16 vCPUs (AMD EPYC).", "Our DFT code, DD-RSH-CAM single point (60 atoms, 10 k-points): 2.6 min on 32 vCPUs (Intel Xeon).", "Our DFT code, DD-RSH-CAM's screened stand-in single point with band energies (60 atoms, 10 k-points, bands at 4 k-points): 5.5 min on 32 vCPUs (Intel Xeon).", "Its runs, timed or not, include those on the perfect crystal, and any on an element, but not those behind its hull of competing phases."]}}